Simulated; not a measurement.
{"formula": "K2NaMgF6", "space_group": "Fm-3m", "property": "plasma frequency and Fermi velocity", "method": {"name": "r²SCAN", "program": "The DFT code and BoltzTraP2 26.3.1", "known_error": "In our tests on 28 metals, its plasma frequencies missed the measured ones by 13% in the median and were mostly too high, most of all in the magnets Fe and FeSn, at 1.7 and 2.6 times the measured."}, "notes": ["BoltzTraP2 interpolated the bands from 328 irreducible k-points. The sums over the Fermi surface are at 300 K, without spin–orbit coupling. The plasma frequency is Drude's, unscreened. All electrons are taken to have one mean free path λ, which isn't calculated. Correlations that make electrons heavier are left out.", "These are the figures of the magnetic order that is given, and can change much with that order.", "The remaining notes are on the crystal's structure and ground state.", "r²SCAN can give a metal moments that are too large, or that the real one lacks, and can choose the wrong order."], "caution": "The crystal's structure or ground state is in some doubt; see the notes after the results.", "structure": {"cell": {"a": 8.298}, "sites": [["K", "8c", 0.25, 0.25, 0.25], ["Na", "4a", 0, 0, 0], ["Mg", "4b", 0.5, 0.5, 0.5], ["F", "24e", 0.2647, 0, 0]], "relaxed_in": "r²SCAN", "starting_structure": "a calculated one from the Alexandria database"}, "values": {"plasma_frequency_eV": 1.14, "rms_fermi_velocity_1e5_m_per_s": 0.92, "resistivity_times_mean_free_path_1e-16_ohm_m2": 36.4, "spin_polarisation_of_current_percent": -100}, "ground_state": {"method": "r²SCAN", "program": "dft", "energy_above_hull_meV_per_atom": 64, "magnetic_order": "ferromagnetic", "kind_of_order_is_decided_in_this_method": false}, "notes_on_the_results": {"notes": ["The mean plasma frequency is 0.00 eV for the majority spin and 1.14 eV for the minority spin, which add in squares. In these sums the two spins have 0.00 and 0.85 states per eV and atom. With one relaxation time, the current's spin polarisation is 100%, in favour of the minority spin.", "The remaining notes are on the crystal's structure and ground state.", "The magnetic order is undecided, since the lowest states are too close to rank with confidence.", "The crystal's carriers and moments are those of holes in its anions' p bands. A functional without exact exchange spreads such holes too far, and so can a hybrid on the same symmetric structure. A real crystal would probably trap them, on single anions or in bonds between two, and not be a magnetic metal."]}, "run_times": {"this_property": ["r²SCAN single point with band energies, 7 runs (10 atoms, 864 k-points, spin-polarised): from 8 s (bands at 29 k-points) to 32 s (bands at 320 k-points) on 16 vCPUs (Intel Xeon), summing to 2.0 min.", "BoltzTraP2, band interpolation and Boltzmann transport, 4 runs (10 atoms, 15 bands): from 6 s (29 irreducible k-points) to 8 s (328 irreducible k-points) on 4 vCPUs (Intel Xeon), summing to 27 s.", "Together these used 34 vCPU-minutes."]}}